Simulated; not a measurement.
{"formula": "MgRu4Sn3", "space_group": "I4/mmm", "property": "electric field gradients and quadrupole couplings", "method": {"name": "r²SCAN", "program": "dft", "known_error": "In our tests on 74 crystals, 83 quadrupole couplings of various elements lay typically 10% from the measured ones, and within 25% four times in five, though small ones can be far off."}, "notes": ["The gradients are for atoms at rest. Vzz is the tensor's principal value of largest size. A coupling is the size of eQVzz/h, for the isotope's tabulated quadrupole moment Q (Stone, IAEA, INDC(NDS)-0833, 2021). A site's number counts its element's sites in the structure's order.", "Spin–orbit coupling is left out, which can move the gradients at and beside Sn. In our tests it moved some heavy elements' by next to nothing, and Bi's in Bi₂Se₃ by over half."], "caution": "Some of these results are doubtful; see the notes after them.", "structure": {"cell": {"a": 4.487, "c": 12.659}, "sites": [["Mg", "2a", 0, 0, 0], ["Ru", "8g", 0, 0.5, 0.1274], ["Sn", "2b", 0, 0, 0.5], ["Sn", "4e", 0, 0, 0.2451]], "relaxed_in": "r²SCAN", "starting_structure": "a calculated one from the Alexandria database"}, "values": {"sites": {"Mg": {"Vzz_1e21_V_per_m2": -0.13, "asymmetry": 0.0, "Vzz_axis": "along c", "isotope": "25Mg", "quadrupole_coupling_size_MHz": 0.636, "highest_NQR_line_MHz": 0.191}, "Ru": {"Vzz_1e21_V_per_m2": 1.76, "asymmetry": 0.64, "isotope": "101Ru", "quadrupole_coupling_size_MHz": 19.6, "highest_NQR_line_MHz": 5.5}, "Sn1": {"Vzz_1e21_V_per_m2": 6.52, "asymmetry": 0.0}, "Sn2": {"Vzz_1e21_V_per_m2": -2.52, "asymmetry": 0.0}}}, "ground_state": {"method": "r²SCAN", "program": "dft", "energy_above_hull_meV_per_atom": 10, "magnetic_order": "none"}, "notes_on_the_results": {"notes": ["At Ru, Sn1 and Sn2, a coarser mesh of k-points may change the gradient by up to a quarter, or by 0.04 × 10²¹ V/m² where it is small.", "The remaining notes are on the crystal's structure and ground state.", "The crystal lies 10 meV per atom above another structure of this formula, one from our own calculations in space group R-3m."]}, "run_times": {"this_property": ["r²SCAN single point with electric field gradients (8 atoms, 3,087 k-points): 12 s on 16 vCPUs (AMD EPYC).", "r²SCAN single point with electric field gradients (8 atoms, 1,600 k-points): 20 s on 4 vCPUs (AMD EPYC).", "Together these used 4.5 vCPU-minutes."]}}